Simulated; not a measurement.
{"formula": "YZn6Ga6", "space_group": "Immm", "property": "Bader charges", "method": {"name": "r²SCAN, with Bader's analysis of the density", "program": "our DFT code", "known_error": "In our tests on over 100 crystals, our DFT code's and VASP's mean charges of an element differed by 0.01 e in the median, and by about 0.3 e at most, in perchlorates, where our DFT code's match a calculation with all the electrons."}, "notes": ["Sites are numbered by element in the order of the structure's list, and are given only where an element's atoms differ by 0.05 e or more.", "A Bader charge is not an oxidation state: in a salt it's usually smaller, and in an alloy it also counts how the atoms share the space.", "Our own script averages the atoms' charges, and gives any maximum of the density on a bond between two like atoms of a non-metal or metalloid to those atoms.", "Electrons between the atoms, as in an electride, count as an atom's unless the density has a maximum there."], "values": {"mean_charges_e": {"Y": 1.62, "Zn": -0.04, "Ga": -0.23}, "charges_of_unlike_sites_e": {"Ga1": -0.23, "Ga2": -0.18, "Ga3": -0.28}, "mean_basin_volumes_Å3": {"Y": 16.6, "Zn": 14.9, "Ga": 18.4}}, "structure": {"cell": {"a": 5.615, "b": 8.673, "c": 8.883}, "sites": [["Y", "2a", 0, 0, 0], ["Zn", "4h", 0, 0.2643, 0.5], ["Zn", "8k", 0.25, 0.25, 0.25], ["Ga", "4g", 0, 0.3534, 0], ["Ga", "4i", 0, 0, 0.3484], ["Ga", "4j", 0.5, 0, 0.1811]], "relaxed_in": "r²SCAN", "starting_structure": "a calculated one from the Alexandria database"}, "ground_state": {"method": "r²SCAN", "program": "our DFT code", "energy_above_hull_meV_per_atom": 91, "magnetic_order": "none"}, "run_times": {"this_property": ["Our DFT code, r²SCAN single point with Bader charges (13 atoms, 500 k-points): 23 s on 16 vCPUs (Intel Xeon)."]}}